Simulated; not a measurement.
{"formula": "HfZrFeNi", "space_group": "F-43m", "property": "magnetic ground state among collinear orders", "method": {"name": "r²SCAN", "program": "dft", "known_error": "On metals of V to Ni other than oxides and halides in our tests, it told rightly whether a magnet has a net moment or is an antiferromagnet in 82 of 96, made strong magnets' net moments 14% too large on average, and gave moments to 13 of 22 that have no magnetic order. Its competing phases and elements may have used any of our builds. Put on one zero, their energies agreed within 0.13 meV per atom in nine of ten, but about one magnetic run in fifty ended in another state."}, "notes": ["The moments are spins alone, and a site's is that within a sphere whose radius is about 0.4 of its atom's shortest bond.", "The values with spin–orbit coupling rest on a further run, with no atom moved and the spins started along c. All the others leave it out.", "Moments that are too large can reverse the polarisation's sign, as they do in iron.", "r²SCAN puts the magnetic metals Cr, Fe and Co too low in energy beside many of their compounds, so one that has been made can seem unstable, most of all where that element is among its competing phases.", "In our tests r²SCAN made most magnetic metals' net moments too large, a few by over half. A weak moment can be several times too large, and even a large one may not be real."], "caution": "Some of these results are doubtful; see the notes after them.", "values": {"magnetic_order": "ferromagnetic", "kind_of_order_is_decided_in_this_method": true, "net_moment_μB_per_formula_unit": 1.41, "magnetisation_T": 0.25, "site_moments_μB": {"Hf": -0.19, "Zr": -0.19, "Fe": 1.66, "Ni": 0.53}, "spin_polarisation_at_fermi_level_percent": -16, "with_spin_orbit": {"sizes_of_spin_moments_μB": {"Hf": 0.19, "Zr": 0.19, "Fe": 1.67, "Ni": 0.54}, "net_spin_moment_μB_per_formula_unit": 1.43}, "without_it_on_the_same_k_points": {"sizes_of_spin_moments_μB": {"Hf": 0.19, "Zr": 0.19, "Fe": 1.67, "Ni": 0.55}, "net_spin_moment_μB_per_formula_unit": 1.45}, "list_of_orders": [{"order": "parallel spins", "energy_meV_per_magnetic_atom": 0}, {"order": "spins opposed in 1/3 of the Fe–Fe pairs at 4.50 Å and 1/3 at 6.37 Å", "energy_meV_per_magnetic_atom": 8.4}, {"order": "spins opposed in 2/3 of the Fe–Fe pairs at 4.50 Å and none at 6.37 Å", "energy_meV_per_magnetic_atom": 26}, {"order": "spins opposed in 2/3 of the Fe–Fe pairs at 4.50 Å and 1/3 at 6.37 Å", "energy_meV_per_magnetic_atom": 26}]}, "structure": {"cell": {"a": 6.369}, "sites": [["Hf", "4a", 0, 0, 0], ["Zr", "4b", 0.5, 0.5, 0.5], ["Fe", "4c", 0.25, 0.25, 0.25], ["Ni", "4d", 0.75, 0.75, 0.75]], "relaxed_in": "r²SCAN", "starting_structure": "a calculated one from the Alexandria database"}, "ground_state": {"method": "r²SCAN", "program": "dft", "energy_above_hull_meV_per_atom": 129}, "notes_on_the_results": {"notes": ["By their coarse meshes of k-points, the list's energies can be several meV off.", "The polarisation is averaged over about 0.1 eV, and is negative since it favours the minority spin.", "This is the lowest state found from ten collinear starts. The list's distances and energies, per Fe or Ni atom, are from rougher runs with fewer k-points, on the structure relaxed from parallel spins. With the two compared states relaxed and with the full k-points, the best other state lies 5.3 meV per Fe or Ni atom higher. The best other state turns over less often than the simplest orders do, as with two layers up and two down, or unevenly, as with one spin in four. Against parallel spins, the lowest of the simplest lies at +22 meV per Fe or Ni atom with the full k-points. The list leaves out further states, from +49 up."]}}